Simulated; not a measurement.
{"formula": "MgTiF5", "space_group": "C2/c", "property": "Bader charges", "method": {"name": "r²SCAN+U (U = 1.4 eV on Ti), with Bader's analysis of the density", "program": "our DFT code", "known_error": "In our tests on over 100 crystals, our DFT code's and VASP's mean charges of an element differed by 0.01 e in the median, and by about 0.3 e at most, in perchlorates, where our DFT code's match a calculation with all the electrons."}, "notes": ["A Bader charge is not an oxidation state: in a salt it's usually smaller, and in an alloy it also counts how the atoms share the space.", "Our own script averages the atoms' charges, and gives any maximum of the density on a bond between two like atoms of a non-metal or metalloid to those atoms.", "The remaining notes are on the crystal's structure and ground state.", "In our tests on five chlorides and bromides, the gap in r²SCAN with a U was up to 1.5 eV too narrow. We have tested no fluoride, whose gap may be several eV too narrow.", "r²SCAN+U can choose the wrong magnetic order, or give one to a crystal that really has none.", "A U can give moments to a compound with one d electron that really has none, as it does the metal SrVO₃, and VO₂, whose ions really pair."], "caution": "The crystal's structure or ground state is in some doubt; see the notes after the results.", "values": {"mean_charges_e": {"Mg": 1.81, "Ti": 2.22, "F": -0.81}, "mean_basin_volumes_Å3": {"Mg": 4.8, "Ti": 8.3, "F": 15.1}}, "structure": {"cell": {"a": 8.509, "b": 6.25, "c": 7.399, "beta": 115.95}, "sites": [["Mg", "4e", 0, 0.4729, 0.25], ["Ti", "4a", 0, 0, 0], ["F", "4e", 0, 0.1369, 0.25], ["F", "8f", 0.0202, 0.3094, 0.9509], ["F", "8f", 0.2466, 0.0364, 0.6354]], "relaxed_in": "r²SCAN+U (U = 1.4 eV on Ti)", "starting_structure": "a calculated one from the Alexandria database"}, "ground_state": {"method": "r²SCAN+U", "program": "our DFT code", "energy_above_hull_meV_per_atom": 41, "magnetic_order": "antiferromagnetic", "kind_of_order_is_decided_in_this_method": false}, "notes_on_the_results": {"notes": ["The remaining notes are on the crystal's structure and ground state.", "The magnetic order is undecided, since the lowest states are too close to rank with confidence.", "The gap depends on the order: in r²SCAN+U and on the same k-points, another state, with a net moment of 1.0 μB per formula unit, has a gap that is 0.20 eV narrower."]}, "run_times": {"this_property": ["Our DFT code, r²SCAN+U single point with Bader charges (14 atoms, 245 k-points, spin-polarised): 45 s on 16 vCPUs (AMD EPYC)."]}}